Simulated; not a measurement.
{"formula": "VIrGa", "space_group": "P-62m", "property": "a calculation that gave no result", "of": {"calculation": "magnetocrystalline anisotropy", "settings": {"functional": "r2SCAN", "self-consistent": false}}, "method": {"name": "magnetocrystalline anisotropy, for the crystal as relaxed in r²SCAN", "program": "dft"}, "caution": "The crystal's structure or ground state is in some doubt; see the notes after the results.", "structure": {"cell": {"a": 7.208, "c": 2.814}, "sites": [["V", "3f", 0.365, 0, 0], ["Ir", "1a", 0, 0, 0], ["Ir", "2d", "1/3", "2/3", 0.5], ["Ga", "3g", 0.7015, 0, 0.5]], "relaxed_in": "r²SCAN", "starting_structure": "a calculated one from the Open Quantum Materials Database"}, "ground_state": {"method": "r²SCAN", "program": "dft", "energy_above_hull_meV_per_atom": 2, "magnetic_order": "antiferromagnetic"}, "notes_on_the_results": {"notes": ["The anisotropy is not settled, since the spins' response to spin–orbit coupling comes out unstable. An unstable response may be the method's fault, or the calculated collinear order may be no minimum.", "The remaining notes are on the crystal's structure and ground state.", "Only some starts reach its moments, and DFT often gives such a metal moments that the real one lacks, so this one's may not be real."]}, "run_times": {"this_calculation": ["r²SCAN single point with force-theorem magnetic anisotropy, stopped by an error, 3 runs (18 atoms, 135 k-points, spin-polarised): 2.8 to 4.4 min each on 16 vCPUs (AMD EPYC), summing to 10 min."]}}